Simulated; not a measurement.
{"material": "amorphous Al₆₆La₂₂Y₁₂ oxide", "nominal_atomic_percent": {"Al": 26.4, "La": 8.8, "O": 60.0, "Y": 4.8}, "how_its_cells_were_made": "The learned potential PET-MAD-S 1.6 cooled 6 melts of about 100 atoms (starting temperature 3400 to 4000 K) at 75 to 89 K/ps, with its pressure corrected to DFT's, to 45% of their starting temperature, and then to 300 K in a few ps. VASP, in r²SCAN+rVV10 without spin, then relaxed each glass's atoms and volume at 0 K. Springs kept the hot anions from pairing. So fast a quench leaves more disorder than a real glass has, and the composition may really crystallise or unmix.", "cell": "Number 5 of 6. One cell's values scatter about the glass's.", "atoms_in_the_cell": {"Al": 26, "La": 9, "O": 60, "Y": 5}, "structure": {"method": "A learned potential's quench, last relaxed in r²SCAN+rVV10 by our DFT code.", "cubic_cell_side_angstrom": 11.071, "positions_angstrom": {"Al": [[4.24, 10.05, 1.59], [1.22, 1.76, 6.9], [2.4, 3.67, 8.89], [2.95, 8.34, 4.04], [9.65, 1.06, 8.32], [7.24, 3.2, 7.55], [8.46, 2.17, 4.69], [6.12, 0.78, 5.88], [4.1, 7.58, 8.56], [0.42, 1.73, 2.36], [1.15, 4.71, 2.22], [4.31, 1.86, 8.04], [8.52, 9.7, 6.67], [5.34, 4.84, 9.63], [8.75, 5.07, 5.93], [6.0, 1.97, 2.94], [8.12, 9.75, 9.69], [9.44, 0.69, 0.54], [7.6, 9.17, 1.31], [10.98, 3.6, 4.47], [7.74, 6.35, 3.21], [2.66, 6.27, 6.07], [8.77, 3.45, 2.09], [0.21, 6.13, 7.81], [1.38, 8.38, 9.56], [4.96, 10.27, 9.7]], "La": [[7.89, 6.54, 8.72], [6.83, 1.95, 10.3], [3.94, 6.94, 0.75], [5.09, 4.84, 4.9], [6.34, 9.09, 4.21], [1.78, 0.4, 10.08], [10.53, 3.75, 10.07], [3.67, 3.17, 1.02], [3.06, 1.18, 4.2]], "O": [[0.07, 0.93, 0.83], [0.47, 5.11, 3.81], [4.09, 9.57, 11.01], [4.15, 3.64, 9.17], [9.61, 11.0, 7.05], [8.22, 8.89, 8.19], [0.96, 2.6, 5.4], [0.09, 7.39, 9.0], [10.97, 7.71, 2.32], [5.08, 4.96, 0.28], [6.64, 10.62, 10.01], [9.43, 8.86, 5.42], [2.62, 2.33, 7.75], [5.93, 9.5, 1.92], [9.19, 5.57, 10.18], [3.55, 4.82, 6.42], [4.79, 9.2, 8.36], [10.23, 2.84, 2.97], [5.37, 6.5, 9.06], [6.93, 10.29, 6.14], [7.56, 2.79, 3.24], [6.87, 4.19, 9.15], [8.79, 6.16, 4.6], [9.43, 3.56, 5.33], [4.43, 0.84, 6.47], [1.01, 9.33, 11.01], [0.94, 6.47, 6.26], [4.6, 2.98, 3.46], [3.22, 6.67, 4.44], [5.81, 0.62, 4.08], [8.13, 8.4, 10.85], [7.19, 2.19, 5.91], [3.16, 8.73, 2.31], [1.3, 8.89, 4.38], [6.03, 2.0, 8.05], [1.87, 9.76, 8.56], [0.22, 1.62, 8.38], [4.12, 0.74, 9.42], [3.33, 7.59, 7.01], [8.08, 7.88, 2.41], [1.06, 4.73, 8.51], [10.96, 4.85, 1.01], [8.85, 2.42, 0.61], [3.35, 0.43, 1.95], [0.87, 0.35, 3.32], [2.85, 7.35, 9.79], [4.07, 9.49, 4.76], [9.64, 5.68, 7.3], [1.86, 2.91, 10.41], [8.69, 2.51, 8.41], [5.77, 1.93, 1.22], [6.13, 6.63, 3.82], [8.35, 5.16, 2.04], [1.66, 0.23, 6.15], [1.69, 2.95, 2.46], [2.66, 5.33, 1.62], [9.21, 0.18, 9.87], [9.23, 0.69, 4.41], [7.16, 4.75, 6.58], [8.56, 10.6, 1.4]], "Y": [[10.83, 10.63, 5.13], [9.66, 6.7, 0.88], [0.99, 9.52, 2.05], [10.81, 7.22, 4.49], [3.25, 9.87, 6.85]]}}, "density": {"method": "The volume that VASP's r²SCAN+rVV10 gave after the learned potential's quench.", "known_error": "It was 4% from the measured density (root mean square) in 45 oxide glasses and dense films.", "g_per_cm3": 4.11}, "thermal_conductivity": {"method": "Calculated by the harmonic theory of Allen and Feldman, in r²SCAN+rVV10 without spin, by our plane-wave PAW DFT code. That relaxed the cell's atoms again at its volume, to 0.003 eV/Å, and found its force constants by perturbation theory, at 500 eV and Γ. They were interpolated to 4×4×4 wavevectors, with the long-ranged forces of the Born charges. A mode's diffusivity sums its couplings to the others by the heat flux, and we gave that sum's delta function a Gaussian's standard deviation of 1.2 meV, which is four spacings of the lower half of the modes. The modes have Bose–Einstein statistics, and the structure is frozen at every temperature. Anharmonicity, the long free paths of sound waves, any electrons' heat and a film's interfaces are left out.", "known_error": "It usually reads low, and it failed its check on films. For about 55 bulk oxide glasses at room temperature, it gave a median 0.8 of the measured value, and 0.65 to 1.1 for eight in ten. About a quarter of those were measured as diffusivities, which we multiplied by our own heat capacities. For 19 oxide and nitride films the median was 0.8 too, but that range was 0.5 to 1.6, and it predicted the changes between one laboratory's films no better than assuming none. In–Zn and In–Ga–Zn oxides read 0.45 to 0.75, and no oxide of Hf or Zr could be checked. Other temperatures are nearly unchecked, and the cold values can be much lower still, as Si₃N₄'s was at 100 K.", "cautions": ["Some of these results are doubtful; see the notes after them."], "at_300_k_w_per_m_k": 0.868, "along_x_y_and_z_at_300_k_w_per_m_k": [0.874, 0.845, 0.886], "by_temperature_w_per_m_k": {"100 K": 0.417, "150 K": 0.588, "200 K": 0.712, "250 K": 0.802, "300 K": 0.868, "400 K": 0.952, "500 K": 1.0, "600 K": 1.03}, "notes_on_the_results": {"cautions": ["In this cell, some interpolated modes away from Γ are imaginary, and are left out."]}}, "dielectric_response": {"method": "Perturbation theory in r²SCAN+rVV10 by our DFT code, on a shifted 2×2×2 mesh, with the ions' part from the harmonic modes at Γ. One soft mode can dominate that part in a cell.", "known_error": "These weren't themselves checked against measurements. In 356 oxide cells both constants were a median 2% above those of a method in VASP, whose static constant erred by about 25% against measured oxides. That one was 1.6 to 1.8 times too high for five of nine films with much La or Zr, and only 0.4 to 0.6 of the four highest measured constants, those of Nb₂O₅, SrTa₂O₆, LaLuO₃ and a bismuth borate.", "electronic_dielectric_constant": 3.17, "static_dielectric_constant": 12.7, "mean_born_charges_e": {"Al": 2.65, "La": 3.91, "O": -2.03, "Y": 3.62}}, "run_times": ["r²SCAN+rVV10 relaxation, perturbation theory with a field and Allen–Feldman sums in our DFT code (100 atoms): 506 s on 16 vCPUs (AMD EPYC)."]}